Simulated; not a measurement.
{"formula": "W5As4", "space_group": "I4/m", "property": "relaxed structure and formation energy", "method": {"name": "r²SCAN", "program": "our DFT code", "known_error": "On compounds other than oxides and halides in our tests, it missed measured formation enthalpies by 0.06 eV per atom and volumes by 1.6% on average. Its competing phases and elements may have used any of our builds. Put on one zero, their energies agreed within 0.13 meV per atom in nine of ten, but about one magnetic run in fifty ended in another state."}, "notes": ["A learned potential took the relaxation's first steps, and DFT finished it. No distortion of lower symmetry was looked for, except any that an order of spins or orbitals brings, so the crystal may be unstable against one.", "The values with spin–orbit coupling rest on a further run, with no atom moved. All the others leave it out. In our tests on six compounds, our DFT code and VASP differed by 0.01 eV per atom on average in the coupling's effect on the formation energy.", "The hull is built from a list of measured and predicted phases of these elements, in the same method. Most of those were relaxed by a learned potential and then loosely by DFT, which in a few left the potential's cell as it was.", "In our tests the cohesive energies of 22 transition metals missed by 0.4 eV per atom on average, and a compound carries its elements' errors in proportion.", "The states at the Fermi level are averaged over about 0.1 eV.", "A label such as W1 counts that element's sites, in the structure's order.", "The formation energy is relative to bcc W and black As (not its usual form).", "Our list of phases has no other structure of this formula, so none was compared."], "values": {"formation_energy_eV_per_atom": -0.042, "energy_above_hull_meV_per_atom": 30, "cohesive_energy_eV_per_atom": 5.74, "band_gap_eV": 0.0, "states_at_fermi_level_per_eV_per_atom": 0.34, "unenhanced_sommerfeld_coefficient_mJ_per_K2_per_mol_of_atoms": 0.8, "density_g_per_cm3": 13.28, "volume_Å3_per_atom": 16.94, "magnetic_order": "none", "formation_energy_with_spin_orbit_eV_per_atom": -0.019, "band_gap_with_spin_orbit_eV": 0.0, "states_at_fermi_level_with_spin_orbit_per_eV_per_atom": 0.36, "dimensions_of_bonding": 3, "is_polar": false, "nearest_neighbours_Å": {"W–As": 2.49, "W–W": 2.79}, "neighbours": {"W1": "10 W (8 at 2.79 and 2 at 3.30 Å) and 4 As at 2.82 Å", "W2": "5 As (1 at 2.49, 2 at 2.51 and 2 at 2.69 Å) and 8 W (2 at 2.79 and 6 at 3.13 to 3.30 Å)", "As": "6 W at 2.49 to 2.82 Å"}, "lowest_mixture_of_other_formulas": [{"formula": "W2As3", "space_group": "C2/m", "share_of_atoms": 0.741, "formation_energy_eV_per_atom": -0.098, "structure_is_from": "the Materials Project"}, {"formula": "W", "share_of_atoms": 0.259}], "energy_above_that_mixture_meV_per_atom": 30}, "structure": {"cell": {"a": 9.616, "c": 3.297}, "sites": [["W", "2a", 0, 0, 0], ["W", "8h", 0.2986, 0.3797, 0], ["As", "8h", 0.0564, 0.2879, 0]], "relaxed_in": "r²SCAN", "before_relaxation": {"source": "a calculated one from the Alexandria database", "space_group": "I4/m", "cell": {"a": 9.691, "c": 3.299}, "sites": [["W", "2a", 0, 0, 0], ["W", "8h", 0.2984, 0.379, 0], ["As", "8h", 0.0555, 0.2895, 0]]}}, "notes_on_the_results": {"notes": ["Through its 4 As, W1 shares edges with 8 W, and corners with 4 W (W–As–W 122°). Through its 5 As, W2 shares edges with 8 W, and corners with 9 W (W–As–W 122 to 139°).", "The relaxed crystal is itself among the listed phases, one built by analogy with a form of Mo₅As₄.", "No lower state came from starting with parallel spins."]}, "run_times": {"relaxation_and_ground_state": ["The learned potential PET-MAD, first guess at the structure, which DFT may not use (9 atoms): 13 s on 4 vCPUs (AMD EPYC).", "Our DFT code, r²SCAN single point, 5 runs (9 atoms): from 10 s (81 k-points, spin-polarised) to 22 s (625 k-points) on 4 vCPUs (AMD EPYC), summing to 81 s.", "Our DFT code, r²SCAN relaxation (9 atoms, 324 k-points, 8 steps): 11 s on 16 vCPUs (AMD EPYC).", "Our DFT code, r²SCAN single point with band energies (9 atoms, 324 k-points, bands at 201 k-points): 11 s on 16 vCPUs (AMD EPYC).", "Our DFT code, r²SCAN single point with density of states (9 atoms, 135 k-points, 1,080-point k-mesh for the density of states): 9 s on 16 vCPUs (AMD EPYC).", "Our DFT code, r²SCAN+SOC single point with density of states (9 atoms, 135 k-points, 1,080-point k-mesh for the density of states): 23 s on 16 vCPUs (AMD EPYC).", "Together these used 21 vCPU-minutes."]}}